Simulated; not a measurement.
{"formula": "YSe", "space_group": "P6_3/mmc", "property": "electric field gradients and quadrupole couplings", "method": {"name": "r²SCAN", "program": "dft", "known_error": "In our tests on 74 crystals, 83 quadrupole couplings of various elements lay typically 10% from the measured ones, and within 25% four times in five, though small ones can be far off."}, "notes": ["The gradients are for atoms at rest. Vzz is the tensor's principal value of largest size. A site's number counts its element's sites in the structure's order."], "caution": "Some of these results are doubtful; see the notes after them.", "values": {"sites": {"Y": {"Vzz_1e21_V_per_m2": -1.66, "asymmetry": 0.0}, "Se1": {"Vzz_1e21_V_per_m2": 1.46, "asymmetry": 0.0, "Vzz_axis": "along c"}, "Se2": {"Vzz_1e21_V_per_m2": 2.99, "asymmetry": 0.0, "Vzz_axis": "along c"}}}, "structure": {"cell": {"a": 4.011, "c": 13.836}, "sites": [["Y", "4f", "1/3", "2/3", 0.6164], ["Se", "2a", 0, 0, 0], ["Se", "2c", "1/3", "2/3", 0.25]], "relaxed_in": "r²SCAN", "starting_structure": "a calculated one from the Open Quantum Materials Database"}, "ground_state": {"method": "r²SCAN", "program": "dft", "energy_above_hull_meV_per_atom": 0, "magnetic_order": "none"}, "notes_on_the_results": {"notes": ["By Löwdin's projections, Se1's p orbital along the axis of Vzz holds 1.54 electrons, and the two across it 1.54 each on average; Se2's p orbital along the axis of Vzz holds 1.56 electrons, and the two across it 1.58 each on average. These counts move charge from anions to cations, so they compare only between sites with like neighbours, and to about 0.03 electron. In our tests an imbalance of under 0.2 electron followed the gradient poorly.", "At Y, a coarser mesh of k-points may change the gradient by up to a quarter, or by 0.04 × 10²¹ V/m² where it is small."]}, "run_times": {"this_property": ["r²SCAN single point with electric field gradients (8 atoms, 2,400 k-points): 7 s on 16 vCPUs (AMD EPYC).", "r²SCAN single point with electric field gradients (8 atoms, 1,280 k-points): 17 s on 4 vCPUs (AMD EPYC).", "r²SCAN single point (8 atoms, 576 k-points): 15 s on 4 vCPUs (AMD EPYC).", "Together these used 4.0 vCPU-minutes."]}}